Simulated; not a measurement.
{"formula": "KIrCl2F4", "space_group": "P4_2/mcm", "property": "band gap", "method": {"name": "HSE06, without phonons or spin–orbit coupling", "program": "dft", "known_error": "In our one test on a magnet of a 4d or 5d metal HSE06's gap was about 2 eV wider than the measured one, and in 44 magnetic insulators of 3d metals it missed by 0.7 eV on average."}, "notes": ["Whether the gap is direct is judged in the zone of the magnetic cell, which is twice as large as the crystal's primitive cell and folds its bands.", "HSE06 with spin–orbit coupling isn't set up here for magnets.", "Spin–orbit coupling, which is left out, may change this gap.", "The remaining notes are on the crystal's structure and ground state.", "The ground state's band edges weren't searched for again with spin–orbit coupling, so its gap with that may be too wide. The ground state's two gaps alone don't show whether spin–orbit coupling has inverted the bands.", "The magnetic orders were compared without spin–orbit coupling, which is strong on Ir, and can change which is lowest.", "r²SCAN can choose the wrong magnetic order, or give one to a crystal that really has none."], "caution": "The crystal's structure or ground state is in some doubt; see the notes after the results.", "structure": {"cell": {"a": 5.561, "c": 10.689}, "sites": [["K", "2b", 0, 0, 0.25], ["Ir", "2c", 0.5, 0.5, 0], ["Cl", "4i", 0.2105, 0.2105, 0], ["F", "8o", 0.3276, 0.3276, 0.3761]], "relaxed_in": "r²SCAN", "starting_structure": "a calculated one, made by putting other elements into a structure from the Materials Project or the Crystallography Open Database and relaxing it with the learned potential PET-OMat"}, "values": {"band_gap_eV": 1.54, "gap_type": "indirect", "least_direct_gap_eV": 1.62, "band_gap_with_spin_orbit_eV": null}, "ground_state": {"method": "r²SCAN", "program": "dft", "energy_above_hull_meV_per_atom": 28, "band_gap_eV": 0.37, "band_gap_with_spin_orbit_eV": 0.12, "magnetic_order": "antiferromagnetic"}, "notes_on_the_results": {"notes": ["The remaining notes are on the crystal's structure and ground state.", "By the formula's charges, its Ir has four 5d electrons, and in an octahedron spin–orbit coupling usually leaves such an ion with no moment (J = 0). So the real crystal may well have no moments on Ir, and no order of them. In our tests K₂OsBr₆ and Ba₂YIrO₆ kept their moments even with the coupling, though both are really non-magnetic (Warzanowski et al., doi:10.1103/PhysRevB.108.125120, 2023; and Hammerath et al., arXiv:1707.06027, 2017)."]}, "run_times": {"this_property": ["HSE06 single point with band energies (32 atoms, 18 k-points, bands at 5 k-points, spin-polarised): 58 s on 32 vCPUs (Intel Xeon)."]}}